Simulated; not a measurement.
{"material": "Al(001) on ZnAl₂O₄(001) (spinel structure)", "family": "metal films on ceramics with which they would react", "design": {"metal": "Al(001)", "substrate": "ZnAl2O4(001)"}, "interface": "Al(001) on ZnAl₂O₄(001) (spinel structure)", "metal_structure": "fcc", "model": "A clean film on a clean face, at 0 K. It is strained to a common cell with at least six of its atoms to a layer, and never to a smaller one or a multiple of that, even where the two lattices match, so it usually meets the face at many different sites. The work of adhesion is the work to part them, or twice the metal's surface energy if that is less. The contact angle follows from it by the Young–Dupré equation.", "method": "r²SCAN+rVV10 with PAW at 450 eV, in the DFT code. The learned potential PET-MAD searched for the face's reconstruction and the film's placing, and DFT relaxed the lowest that it found, with the ceramic's lower half held and the film's outer layers rigid. There is no dipole correction. Each material's crystal and surface energy, and an insulator's band edges, were calculated once beforehand, and aren't among this design's timed runs.", "check_against_measurements": {"summary": "This method failed its check. On 45 pairs that would react, changes in the work of adhesion were 1.3 J/m² from those of liquid drops, mostly read at second hand, where 0.45 was allowed and predicting none gives 0.94. Under half of the large changes had the right sign. The drops' works were divided by 0.78, for temperature. A real drop lies on the products of its reaction, while this film lies on the unreacted crystal. The angle was not scored, and the height and any barrier are unchecked.", "properties": {}}, "warnings": ["This face is polar, so half of its outermost plane was moved to the slab's other side. A real one may be compensated otherwise."], "caution": "Some of these results are doubtful; see the notes after them.", "work_of_adhesion_J_per_m2": 1.1, "work_to_part_J_per_m2": 1.1, "work_to_part_before_sides_relax_J_per_m2": 2.02, "work_to_part_by_PET_MAD_J_per_m2": 0.91, "given_back_as_sides_relax_J_per_m2": {"film": 0.19, "ceramic": 0.73}, "contact_angle_degrees": 95, "metal_surface_energy_J_per_m2": 1.2, "ceramic_surface_energy_mean_of_both_faces_J_per_m2": 1.85, "first_layer_above_highest_ceramic_atom_angstrom": 1.36, "first_layer_to_nearest_ceramic_atom": {"Al–Zn": {"least_angstrom": 2.4, "mean_angstrom": 3.38, "film_atoms": 8, "film_atoms_near_the_least": 2, "near_means_within_angstrom": 0.35}, "Al–O": {"least_angstrom": 2.03, "mean_angstrom": 2.26, "film_atoms": 8, "film_atoms_near_the_least": 6, "near_means_within_angstrom": 0.35}, "Al–Al": {"least_angstrom": 2.92, "mean_angstrom": 3.04, "film_atoms": 8, "film_atoms_near_the_least": 7, "near_means_within_angstrom": 0.35}}, "in_the_top_angstrom_of_a_cell_of_the_bare_face": "8 O, 2 Zn and 4 Al", "area_angstrom2": 65.0, "film_principal_strains": [0.0104, 0.0104], "angle_as_laid_between_film_shortest_in_plane_bond_and_face_shortest_repeat_degrees": 45.0, "k_mesh": [3, 3, 1], "electron_barrier_with_HSE06_edges_eV": 1.23, "ceramic_HSE06_gap_on_its_mesh_eV": 6.05, "barrier_range_over_the_middle_atoms_eV": 0.69, "barrier_definition": "The bulk's HSE06 conduction edge, lined up on the electrostatic potential at the slab's middle atoms, less the slab's r²SCAN+rVV10 Fermi level. The range is the span of those atoms' line-ups. That span is between single sites of a thin, relaxed slab, and isn't the mean's error. In 173 test designs the innermost atoms alone moved the mean by at most about 0.25 eV.", "bulk_HSE06_and_r2SCAN_edges_seconds_on_16_CPUs": 11, "structure_relaxed_by_PET_MAD": {"cell_angstrom": [[5.701, 5.701, 0.0], [-5.701, 5.701, 0.0], [0.0, 0.0, 25.65]], "elements": ["Zn", "O", "O", "O", "O", "Al", "Al", "Al", "Al", "O", "O", "O", "O", "Zn", "Zn", "O", "O", "O", "O", "Al", "Al", "Al", "Al", "O", "O", "O", "O", "Zn", "Zn", "O", "O", "O", "O", "Al", "Al", "Al", "Al", "O", "O", "O", "O", "Zn", "Zn", "O", "O", "O", "O", "Al", "Al", "Al", "Al", "O", "O", "O", "O", "Zn", "Al", "Al", "Al", "Al", "Al", "Al", "Al", "Al", "Al", "Al", "Al", "Al", "Al", "Al", "Al", "Al", "Al", "Al", "Al", "Al", "Al", "Al", "Al", "Al", "Al", "Al", "Al", "Al", "Al", "Al", "Al", "Al"], "positions_angstrom": [[-1.383, 1.423, 5.756], [-0.003, 11.272, 5.501], [0.003, 5.433, 5.569], [-0.006, 8.817, 5.57], [0.001, 2.979, 5.5], [-1.391, 9.946, 5.832], [-1.383, 4.301, 5.815], [1.389, 4.306, 5.831], [1.381, 9.949, 5.815], [2.937, 5.52, 5.778], [-2.939, 5.522, 5.758], [2.761, 3.028, 5.777], [-2.764, 3.028, 5.759], [1.392, 1.43, 5.75], [-0.0, 7.126, 6.504], [1.598, 4.288, 7.665], [-4.108, 4.261, 7.643], [4.101, 4.26, 7.666], [-1.594, 4.288, 7.643], [-2.833, 8.549, 7.783], [2.829, 8.551, 7.751], [2.831, 5.701, 7.784], [-2.83, 5.699, 7.75], [-1.552, 7.122, 7.805], [4.068, 7.128, 7.784], [-4.069, 7.121, 7.783], [1.55, 7.128, 7.806], [-0.0, 9.976, 8.729], [-0.0, 4.276, 8.729], [-2.845, 8.405, 9.644], [2.85, 8.388, 9.673], [-2.845, 5.837, 9.63], [2.851, 5.87, 9.685], [-4.288, 7.118, 9.654], [1.431, 7.13, 9.73], [-1.407, 7.119, 9.685], [-1.43, 1.43, 9.678], [-0.044, 2.689, 9.856], [0.042, 8.399, 9.882], [-0.047, 0.159, 9.859], [0.045, 5.852, 9.882], [2.856, 4.278, 10.824], [-2.845, 4.272, 10.817], [-1.293, 7.125, 11.544], [-1.204, 1.427, 11.838], [1.3, 1.425, 11.52], [1.223, 7.126, 11.825], [0.032, 11.409, 11.739], [-0.024, 5.703, 11.762], [-0.024, 8.549, 11.757], [0.031, 2.844, 11.73], [1.239, 4.257, 11.977], [1.238, 9.991, 11.972], [-1.23, 9.971, 11.983], [-1.229, 4.279, 11.971], [2.846, 1.44, 12.707], [1.197, 12.801, 14.463], [1.448, 9.997, 13.963], [-1.425, 15.705, 13.965], [-1.452, 12.826, 13.796], [-1.418, 9.923, 13.973], [4.537, 12.803, 14.447], [-4.217, 12.823, 13.793], [1.439, 15.628, 13.97], [2.879, 14.256, 16.164], [2.879, 11.363, 16.164], [0.118, 17.039, 16.187], [-0.057, 14.297, 16.184], [-0.06, 11.321, 16.192], [0.119, 8.578, 16.179], [-2.819, 14.22, 15.979], [-2.821, 11.396, 15.941], [1.459, 12.813, 18.155], [1.459, 9.963, 18.155], [-1.392, 15.664, 18.155], [-1.392, 12.813, 18.155], [-1.392, 9.963, 18.155], [4.309, 12.813, 18.155], [-4.242, 12.813, 18.155], [1.459, 15.664, 18.155], [2.884, 14.238, 20.15], [2.884, 11.388, 20.15], [0.034, 17.089, 20.15], [0.034, 14.238, 20.15], [0.034, 11.388, 20.15], [0.034, 8.538, 20.15], [-2.817, 14.238, 20.15], [-2.817, 11.388, 20.15]]}, "structure_relaxed_by_DFT": {"cell_angstrom": [[5.701, 5.701, 0.0], [-5.701, 5.701, 0.0], [0.0, 0.0, 25.65]], "elements": ["Zn", "O", "O", "O", "O", "Al", "Al", "Al", "Al", "O", "O", "O", "O", "Zn", "Zn", "O", "O", "O", "O", "Al", "Al", "Al", "Al", "O", "O", "O", "O", "Zn", "Zn", "O", "O", "O", "O", "Al", "Al", "Al", "Al", "O", "O", "O", "O", "Zn", "Zn", "O", "O", "O", "O", "Al", "Al", "Al", "Al", "O", "O", "O", "O", "Zn", "Al", "Al", "Al", "Al", "Al", "Al", "Al", "Al", "Al", "Al", "Al", "Al", "Al", "Al", "Al", "Al", "Al", "Al", "Al", "Al", "Al", "Al", "Al", "Al", "Al", "Al", "Al", "Al", "Al", "Al", "Al", "Al"], "positions_angstrom": [[-1.383, 1.423, 5.756], [-0.003, 11.272, 5.501], [0.003, 5.433, 5.569], [-0.006, 8.817, 5.57], [0.001, 2.979, 5.5], [-1.391, 9.946, 5.832], [-1.383, 4.301, 5.815], [1.389, 4.306, 5.831], [1.381, 9.949, 5.815], [2.937, 5.52, 5.778], [-2.939, 5.522, 5.758], [2.761, 3.028, 5.777], [-2.764, 3.028, 5.759], [1.392, 1.43, 5.75], [-0.0, 7.126, 6.504], [1.598, 4.288, 7.665], [-4.108, 4.261, 7.643], [4.101, 4.26, 7.666], [-1.594, 4.288, 7.643], [-2.833, 8.549, 7.783], [2.829, 8.551, 7.751], [2.831, 5.701, 7.784], [-2.83, 5.699, 7.75], [-1.552, 7.122, 7.805], [4.068, 7.128, 7.784], [-4.069, 7.121, 7.783], [1.55, 7.128, 7.806], [0.0, 9.976, 8.729], [0.0, 4.276, 8.729], [-2.847, 8.406, 9.63], [2.848, 8.394, 9.658], [-2.847, 5.837, 9.614], [2.848, 5.865, 9.67], [-4.29, 7.118, 9.655], [1.434, 7.131, 9.76], [-1.408, 7.119, 9.684], [-1.436, 1.431, 9.726], [-0.033, 2.69, 9.832], [0.033, 8.397, 9.856], [-0.037, 0.159, 9.834], [0.037, 5.854, 9.856], [2.852, 4.282, 10.84], [-2.85, 4.272, 10.832], [-1.295, 7.125, 11.52], [-1.22, 1.425, 11.756], [1.299, 1.424, 11.499], [1.227, 7.125, 11.765], [0.03, 11.408, 11.717], [-0.025, 5.702, 11.735], [-0.024, 8.549, 11.734], [0.028, 2.845, 11.713], [1.231, 4.265, 11.945], [1.23, 9.987, 11.938], [-1.226, 9.974, 11.945], [-1.225, 4.278, 11.933], [2.846, 1.444, 12.686], [1.222, 12.809, 14.453], [1.449, 10.007, 13.959], [-1.432, 15.704, 13.959], [-1.461, 12.828, 13.793], [-1.427, 9.919, 13.962], [4.498, 12.809, 14.445], [-4.22, 12.826, 13.806], [1.441, 15.614, 13.963], [2.869, 14.27, 16.144], [2.869, 11.351, 16.14], [0.115, 17.039, 16.132], [-0.077, 14.292, 16.131], [-0.081, 11.333, 16.132], [0.111, 8.586, 16.129], [-2.834, 14.211, 15.994], [-2.835, 11.406, 15.941], [1.448, 12.813, 18.083], [1.448, 9.963, 18.083], [-1.402, 15.664, 18.083], [-1.402, 12.813, 18.083], [-1.402, 9.963, 18.083], [4.298, 12.813, 18.083], [-4.253, 12.813, 18.083], [1.448, 15.664, 18.083], [2.873, 14.238, 20.078], [2.873, 11.388, 20.078], [0.023, 17.089, 20.078], [0.023, 14.238, 20.078], [0.023, 11.388, 20.078], [0.023, 8.538, 20.078], [-2.828, 14.238, 20.078], [-2.828, 11.388, 20.078]]}, "notes_on_the_results": {"warnings": ["The ceramic's top, from which the height is taken, is at its highest Zn, and 0.73 Å above the bare face's. Of the atoms in its outer 1 Å, 1 of 2 Zn has risen by 0.98 Å, 1 of 2 Zn has sunk by 0.86 Å and 2 of 8 O have sunk by 0.18 Å. The rest have kept their heights within 0.1 Å.", "Relaxed from where they part, the two sides would give 1.17 J/m². The work to part is less, since a side lies lower when it's relaxed as it was first made.", "By PET-MAD's energies of known phases, these two would react, by 0.22 eV an atom. This is their contact before any new phase has grown."]}, "run_times": ["search of a film's placings with PET-MAD (88 atoms): 74 s on 16 vCPUs (Intel Xeon).", "r²SCAN+rVV10 relaxation of a slab, 5 runs (32 to 88 atoms): 22 to 640 s each on 16 vCPUs (AMD EPYC, Intel Xeon).", "r²SCAN+rVV10 levels of a slab (88 atoms): 20 s on 16 vCPUs (AMD EPYC)."]}